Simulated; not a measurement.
{"formula": "Sr2Cu2ZrS5", "space_group": "C2/m", "property": "electronic permittivity and Born charges", "method": {"name": "HSE06 perturbation theory, with the ions held, on the structure from r²SCAN", "program": "dft", "known_error": "In our tests of HSE06 on 19 crystals without moments, the electronic permittivity was typically 2% from the measured one, and at worst 35% too low."}, "notes": ["The indices and the reflectance, at normal incidence, hold well below the gap and above the vibrations, and the polarisability is by Clausius and Mossotti's relation. A single permittivity is a mean over directions, and the single index and the reflectance follow from the mean electronic permittivity. The principal indices are listed lowest first, and the birefringence is their spread.", "Tensors have x along a and y in the plane of a and b, and a Born tensor is that of the atom at its site's listed position, with a row for each direction of the field. An element's sites are numbered in the structure's order.", "The structure's stability wasn't tested in HSE06.", "The remaining notes are on the crystal's structure and ground state.", "r²SCAN puts Cu's and Ag's filled d levels too high, so such a compound's gap is typically 0.6 to 1.1 eV too narrow, and can close."], "caution": "Some of these results are doubtful; see the notes after them.", "structure": {"cell": {"a": 13.078, "b": 3.877, "c": 9.118, "beta": 116.47}, "sites": [["Sr", "4i", 0.1741, 0, 0.7021], ["Cu", "4i", 0.4444, 0, 0.7079], ["Zr", "2a", 0, 0, 0], ["S", "2d", 0, 0.5, 0.5], ["S", "4i", 0.1536, 0, 0.3011], ["S", "4i", 0.385, 0, 0.057]], "relaxed_in": "r²SCAN", "starting_structure": "a calculated one, made by putting other elements into a structure from the Materials Project or the Crystallography Open Database and relaxing it with the learned potential PET-OMat"}, "values": {"electronic_permittivity": 6.65, "refractive_index": 2.58, "principal_refractive_indices": [2.391, 2.661, 2.676], "birefringence": 0.285, "reflectance_below_the_gap": 0.195, "electronic_polarisability_Å3_per_formula_unit": 32.3, "electronic_permittivity_tensor": [[5.85, 0, -0.43], [0, 7.08, 0], [-0.43, 0, 7.02]], "born_charges_e": [{"site": "Sr", "mean": 2.8, "tensor": [[3.21, 0, 0.26], [0, 2.51, 0], [0.46, 0, 2.67]]}, {"site": "Cu", "mean": 0.41, "tensor": [[0.54, 0, -0.12], [0, 0.28, 0], [-0.43, 0, 0.42]]}, {"site": "Zr", "mean": 5.18, "tensor": [[2.84, 0, -0.15], [0, 7.07, 0], [0.03, 0, 5.61]]}, {"site": "S1", "mean": -2.3, "tensor": [[-2.15, 0, -0.04], [0, -1.94, 0], [0.23, 0, -2.83]]}, {"site": "S2", "mean": -2.19, "tensor": [[-1.81, 0, -0.29], [0, -1.87, 0], [-0.53, 0, -2.89]]}, {"site": "S3", "mean": -2.46, "tensor": [[-2.28, 0, 0.24], [0, -3.49, 0], [0.38, 0, -1.6]]}]}, "ground_state": {"method": "r²SCAN", "program": "dft", "energy_above_hull_meV_per_atom": 0, "magnetic_order": "none"}, "notes_on_the_results": {"notes": ["The DFT code puts the error of ε∞ from its k-points at 0.13, or 2.0% of its mean, which is within the 5% that we allow.", "Where the gap without exact exchange is narrow or closed, as it is here, HSE06's electronic permittivity can be far off."]}, "run_times": {"this_property": ["HSE06 single point (10 atoms, 48 k-points): 10 s on 16 vCPUs (AMD EPYC).", "HSE06 DFPT permittivity and Born charges with their ground state (10 atoms, 48 k-points, 288-point k-mesh for the field's response in a reduced basis, 12-point k-mesh for the exact exchange in that response): 32 min on 32 vCPUs (AMD EPYC).", "Together these used 17 vCPU-hours."]}}